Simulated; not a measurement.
{"formula": "Hf6CrTe2", "space_group": "P-62m", "property": "magnetic ground state among collinear orders", "method": {"name": "r²SCAN", "program": "dft", "known_error": "On metals of V to Ni other than oxides and halides in our tests, it told rightly whether a magnet has a net moment or is an antiferromagnet in 82 of 96, made strong magnets' net moments 14% too large on average, and gave moments to 13 of 22 that have no magnetic order. Its competing phases and elements may have used any of our builds. Put on one zero, their energies agreed within 0.13 meV per atom in nine of ten, but about one magnetic run in fifty ended in another state."}, "notes": ["The moments are spins alone, and a site's is that within a sphere whose radius is about 0.4 of its atom's shortest bond.", "A label such as Hf1 counts that element's sites, in the structure's order.", "The values with spin–orbit coupling rest on a further run, with no atom moved and the spins started along c. All the others leave it out.", "Plain r²SCAN's moments in the antiferromagnetic metals that we tested were about right where the measured ones are large, but 1 to 2 μB too high where those are about 2 μB or less. Plain r²SCAN also gives moments, small or large, to many metals that have no magnetic order.", "r²SCAN puts the magnetic metals Cr, Fe and Co too low in energy beside many of their compounds, so this crystal's energy above the hull may be too high."], "caution": "Some of these results are doubtful; see the notes after them.", "values": {"magnetic_order": "antiferromagnetic", "kind_of_order_is_decided_in_this_method": true, "net_moment_μB_per_formula_unit": 0.0, "site_moments_μB": {"Hf1": [0.06, -0.06], "Cr": [2.19, -2.19]}, "with_spin_orbit": {"sizes_of_spin_moments_μB": {"Cr": 2.16}}, "without_it_on_the_same_k_points": {"sizes_of_spin_moments_μB": {"Cr": 2.14}}, "list_of_orders": [{"order": "parallel spins", "energy_meV_per_magnetic_atom": 0}, {"order": "the ground state's order (spins opposed in none of the Cr–Cr pairs at 3.64 Å and 2/3 at 7.71 Å)", "energy_meV_per_magnetic_atom": 3.1}, {"order": "spins opposed in half of the Cr–Cr pairs at 3.64 Å and 2/3 at 7.71 Å", "energy_meV_per_magnetic_atom": 92}, {"order": "spins opposed in half of the Cr–Cr pairs at 3.64 Å and none at 7.71 Å", "energy_meV_per_magnetic_atom": 92}, {"order": "spins opposed in all of the Cr–Cr pairs at 3.64 Å and none at 7.71 Å", "energy_meV_per_magnetic_atom": 130}]}, "structure": {"cell": {"a": 7.712, "c": 3.642}, "sites": [["Hf", "3f", 0.3993, 0, 0], ["Hf", "3g", 0.7567, 0, 0.5], ["Cr", "1a", 0, 0, 0], ["Te", "2d", "1/3", "2/3", 0.5]], "relaxed_in": "r²SCAN", "starting_structure": "a calculated one from the Alexandria database"}, "ground_state": {"method": "r²SCAN", "program": "dft", "energy_above_hull_meV_per_atom": 65}, "notes_on_the_results": {"notes": ["By their coarse meshes of k-points, the list's energies can be several meV off.", "Spins are parallel out to 7.28 Å, and opposed in 2/3 of the Cr–Cr pairs at 7.71 Å and in 2/3 at 8.53 Å. The spins form alternating (100) layers, 6.7 Å apart.", "This is the lowest state found from seven collinear starts. The list's distances and energies, per Cr, are from rougher runs with fewer k-points, on the structure relaxed from parallel spins. With the two compared states relaxed and with the full k-points, this state lies 9.0 meV per Cr below parallel spins. The list leaves out further states, from +136 up."]}}